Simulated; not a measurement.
{"formula": "SrCaRuO4", "space_group": "I4mm", "property": "Bader charges", "method": {"name": "r²SCAN, with Bader's analysis of the density", "program": "our DFT code", "known_error": "In our tests on over 100 crystals, our DFT code's and VASP's mean charges of an element differed by 0.01 e in the median, and by about 0.3 e at most, in perchlorates, where our DFT code's match a calculation with all the electrons."}, "notes": ["Sites are numbered by element in the order of the structure's list, and are given only where an element's atoms differ by 0.05 e or more.", "A Bader charge is not an oxidation state: in a salt it's usually smaller, and in an alloy it also counts how the atoms share the space.", "Our own script averages the atoms' charges, and gives any maximum of the density on a bond between two like atoms of a non-metal or metalloid to those atoms.", "Electrons between the atoms, as in an electride, count as an atom's unless the density has a maximum there.", "The remaining notes are on the crystal's structure and ground state.", "Without a U, r²SCAN can turn an insulating oxide or halide with moments into a metal.", "r²SCAN can give a metal moments that are too large, or that the real one lacks, and can choose the wrong order."], "caution": "The crystal's structure or ground state is in some doubt; see the notes after the results.", "values": {"mean_charges_e": {"Sr": 1.59, "Ca": 1.6, "Ru": 1.84, "O": -1.26}, "charges_of_unlike_sites_e": {"O1": -1.36, "O2": -1.32, "O3": -1.18}, "mean_basin_volumes_Å3": {"Sr": 15.9, "Ca": 12.5, "Ru": 10.0, "O": 13.4}}, "structure": {"cell": {"a": 3.862, "c": 12.347}, "sites": [["Sr", "2a", 0, 0, 0], ["Ca", "2a", 0, 0, 0.2934], ["Ru", "2a", 0, 0, 0.6478], ["O", "2a", 0, 0, 0.479], ["O", "2a", 0, 0, 0.8098], ["O", "4b", 0, 0.5, 0.1516]], "relaxed_in": "r²SCAN", "starting_structure": "a calculated one from the Alexandria database"}, "ground_state": {"method": "r²SCAN", "program": "our DFT code", "energy_above_hull_meV_per_atom": 61, "magnetic_order": "ferromagnetic", "kind_of_order_is_decided_in_this_method": false}, "notes_on_the_results": {"notes": ["The remaining notes are on the crystal's structure and ground state.", "The magnetic order is undecided, since the lowest states are too close to rank with confidence.", "The Ru ions lie on a symmetry axis and, by a rough count from the net moment, may have their d level partly filled, and no run started from a Jahn–Teller distortion that alternates from ion to ion. So r²SCAN could have missed a gap that needs such a distortion, or an order of the orbitals or charges.", "The ground state leaves out spin–orbit coupling, which is strong on Ru, and can change or remove the moments, and with them the order and any gap."]}, "run_times": {"this_property": ["Our DFT code, r²SCAN single point with Bader charges (7 atoms, 1,600 k-points, spin-polarised): 24 s on 16 vCPUs (AMD EPYC)."]}}